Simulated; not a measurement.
{"formula": "YIn2Al", "space_group": "P4/mmm", "property": "relaxed structure and formation energy", "method": {"name": "r²SCAN", "program": "dft", "known_error": "On alloys and other crystals with few anions or none in our tests, it missed measured formation enthalpies by 0.05 eV per atom and volumes by 1.5% on average. Its competing phases and elements may have used any of our builds. Put on one zero, their energies agreed within 0.13 meV per atom in nine of ten, but about one magnetic run in fifty ended in another state."}, "notes": ["A learned potential took the relaxation's first steps, and DFT finished it. No distortion of lower symmetry was looked for, except any that an order of spins or orbitals brings, so the crystal may be unstable against one.", "The hull is built from a list of measured and predicted phases of these elements, in the same method. Most of those were relaxed by a learned potential and then loosely by DFT, which in a few left the potential's cell as it was.", "In our tests the cohesive energies of 22 transition metals missed by 0.4 eV per atom on average, and a compound carries its elements' errors in proportion.", "The states at the Fermi level are averaged over about 0.1 eV.", "The formation energy is relative to hcp Y (ferromagnetic in r²SCAN, unlike the real metal; the moments lower that metal by about 40 meV per Y atom), tetragonal In and fcc Al.", "Our list of phases has no other structure of this formula, so none was compared."], "structure": {"cell": {"a": 4.477, "c": 4.532}, "sites": [["Y", "1a", 0, 0, 0], ["In", "2e", 0, 0.5, 0.5], ["Al", "1c", 0.5, 0.5, 0]], "relaxed_in": "r²SCAN", "before_relaxation": {"source": "a calculated one from the Alexandria database", "space_group": "P4/mmm", "cell": {"a": 4.506, "c": 4.567}, "sites": [["Y", "1a", 0, 0, 0], ["In", "2e", 0, 0.5, 0.5], ["Al", "1c", 0.5, 0.5, 0]]}}, "values": {"formation_energy_eV_per_atom": -0.452, "energy_above_hull_meV_per_atom": 55, "cohesive_energy_eV_per_atom": 3.58, "band_gap_eV": 0.0, "states_at_fermi_level_per_eV_per_atom": 0.45, "unenhanced_sommerfeld_coefficient_mJ_per_K2_per_mol_of_atoms": 1.06, "density_g_per_cm3": 6.32, "volume_Å3_per_atom": 22.71, "magnetic_order": "none", "dimensions_of_bonding": 3, "is_polar": false, "nearest_neighbours_Å": {"In–In": 3.17, "Y–Al": 3.17}, "neighbours": {"Y": "4 Al at 3.17 Å and 8 In at 3.19 Å [cuboctahedron]", "In": "4 In at 3.17 Å, 4 Y at 3.19 Å and 4 Al at 3.19 Å [cuboctahedron]", "Al": "4 Y at 3.17 Å and 8 In at 3.19 Å [cuboctahedron]"}, "lowest_mixture_of_other_formulas": [{"formula": "YIn3", "space_group": "Pm-3m", "share_of_atoms": 0.667, "formation_energy_eV_per_atom": -0.528, "structure_is_from": "the Materials Project"}, {"formula": "YAl3", "space_group": "P6_3/mmc", "share_of_atoms": 0.333, "formation_energy_eV_per_atom": -0.468, "structure_is_from": "the Materials Project"}], "energy_above_that_mixture_meV_per_atom": 55}, "notes_on_the_results": {"notes": ["No lower state came from starting with parallel or opposed spins."]}, "run_times": {"relaxation_and_ground_state": ["The learned potential PET-MAD, first guess at the structure, which DFT may not use (4 atoms): 12 s on 4 vCPUs (Intel Xeon).", "r²SCAN single point, 12 runs: from 4 s (4 atoms, 400 k-points, light settings) to 13 s (8 atoms, 192 k-points, spin-polarised, light settings) on 4 vCPUs (AMD EPYC), summing to 96 s.", "r²SCAN relaxation (4 atoms, 392 k-points, 4 steps): 8 s on 4 vCPUs (AMD EPYC).", "r²SCAN relaxation (4 atoms, 2,304 k-points, 5 steps): 10 s on 16 vCPUs (AMD EPYC).", "r²SCAN single point with band energies (4 atoms, 490 k-points, bands at 224 k-points): 10 s on 4 vCPUs (AMD EPYC).", "Together these used 11 vCPU-minutes."]}}